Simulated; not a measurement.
{"reaction": "V(NHtBu)4 → V(NHtBu)3 + NHtBu", "what": "Loss of NHtBu from tetrakis(tert-butylamido)vanadium as a radical, in the gas", "ligands": {"NHtBu": "tert-butylamido"}, "about": "Each species is calculated as one uncharged molecule in vacuum, in its lowest form found, whatever its form in a real solid, liquid or vapour. Molecules are chosen to fill series, and some have never been made.", "series": ["Loss of NHtBu from M(NHtBu)4 as a radical, in the gas", "Loss of X from VX4 as a radical, in the gas"], "method": {"program": "The DFT code, in Gaussian basis sets, with all electrons and scalar relativity (X2C).", "structures": "Shapes, conformers and spins were searched with the learned potential OrbMol-v2. The lowest few of each spin were then relaxed in PBE0-D3(BJ), which also gave the harmonic vibrations. That used x2c-TZVPPall on C and H, and the energies' basis on other atoms.", "energies": "Single points on those structures, each with a search for lower electronic states, in x2c-TZVPPall (quadruple zeta from K on) with added diffuse functions, and with no counterpoise correction. Open shells are unrestricted, and so is a singlet where that lowers it. Each species has the spin that is lowest in ωB97M-V, which is the main method. ωB97M(2) is a double hybrid. Its second-order term can fail badly for a partly filled d shell, above all in the first row.", "thermal_terms": "An ideal gas at 1 bar, of rigid rotors with PBE0-D3(BJ)'s unscaled harmonic vibrations. The entropy of modes under about 100 cm⁻¹ is damped by Grimme's formula. Only one conformer counts, so entropies and free energies of floppy molecules are rough. All the methods share these terms, and the spin–orbit shift.", "charges_and_bond_orders": "Intrinsic charges and spin populations come from the DFT code's own form of intrinsic atomic orbitals, and bond orders are Wiberg–Mayer indices in similar orbitals.", "spin_orbit_coupling": "Only degenerate radicals' first-order lowering is counted, from their PBE0 orbitals, or for a free atom from the DFT code's built-in PBE atom."}, "check_against_measurements": "This reaction counts as unchecked, as the check had too few cases like it. On 30 measured transition metals' bond enthalpies (nearly all to F, Cl or methyl, and none of them to Zr or Hf), ωB97M-V is off by a mean of 18 kJ/mol (4.8%), and passes the marks that were set beforehand.", "check_of_the_search": "Of 139 random reactions that were searched again, with 2.5 times the effort and other random starts, 0 of 263 species and 2 of 32 saddles came out over 4 kJ/mol lower. The largest fall in a barrier was 41 kJ/mol (13%). The reaction enthalpies moved by a mean of 0.1 kJ/mol (0.04%). That leaves out 1 whose repeat hadn't ended.", "products_less_reactants": {"enthalpy_at_298_K_kJ_per_mol": {"ωB97M-V": 294.8, "PBE0-D3(BJ)": 294.5, "r²SCAN-D4": 310.2, "ωB97M(2)": 327.7}, "agreement": "The 4 values agree on its sign. They span 33 kJ/mol, or 11% of ωB97M-V's.", "its_parts_kJ_per_mol": {"ωB97M-V electronic energy": 306.7, "spin–orbit shift": 0.0, "PBE0-D3(BJ) zero-point energy": -13.9, "heating to 298 K": 2.0}, "PBE0-D3(BJ)_entropy_at_298_K_J_per_mol_K": 217, "ωB97M-V_Gibbs_energy_at_1_bar_kJ_per_mol": {"298 K": 230, "500 K": 185, "700 K": 140}, "D3(BJ)_dispersion's_part_of_PBE0's_value_kJ_per_mol": 33.8}, "the_broken_bond_in_PBE0-D3(BJ)": {"ligand": "NHtBu", "distances_Å": {"V–N": 1.858}, "bond_order": 0.97, "relaxed_force_constant_N_per_m": 309, "ligand's_intrinsic_charge_e": -0.33, "ligand's_Bader_charge_e": -0.5, "electronic_energy_to_part_the_unrelaxed_fragments_kJ_per_mol": 336, "their_relaxation_afterwards_kJ_per_mol": {"the rest": -27, "the ligand": -4}}, "ceilings_on_the_rate": {"method": "A rough ceiling, as no path was searched: the equilibrium constant, times the rate at which the two products would rejoin if every collision of hard spheres 5 Å across did so, and at most kT/h. A barrier to rejoining, a change of spin or the need to line up makes the real rate lower, perhaps by powers of ten. It's the forward rate alone, in the high-pressure limit, so a small molecule at a reactor's pressure can be far slower, and a surface far faster. The rates aren't checked against measurements, and an error of 10 kJ/mol changes one 8-fold at 300 °C. The methods share their entropies, whose error can be tenfold too, and isn't in the spread.", "200 °C": {"log10_of_the_rate_per_s": {"ωB97M-V": -11.4, "PBE0-D3(BJ)": -11.3, "r²SCAN-D4": -13.1, "ωB97M(2)": -15.0}, "spread_across_methods_in_powers_of_ten": 3.7, "in_ωB97M-V": {"set_by": "the products' parting", "ΔH_kJ_per_mol": 293, "log10_of_the_prefactor_of_exp(−ΔH/RT)_per_s": 21.0}}, "300 °C": {"log10_of_the_rate_per_s": {"ωB97M-V": -5.7, "PBE0-D3(BJ)": -5.7, "r²SCAN-D4": -7.1, "ωB97M(2)": -8.7}, "spread_across_methods_in_powers_of_ten": 3.0, "in_ωB97M-V": {"set_by": "the products' parting", "ΔH_kJ_per_mol": 292, "log10_of_the_prefactor_of_exp(−ΔH/RT)_per_s": 21.0}}, "400 °C": {"log10_of_the_rate_per_s": {"ωB97M-V": -1.7, "PBE0-D3(BJ)": -1.7, "r²SCAN-D4": -2.9, "ωB97M(2)": -4.2}, "spread_across_methods_in_powers_of_ten": 2.6, "in_ωB97M-V": {"set_by": "the products' parting", "ΔH_kJ_per_mol": 291, "log10_of_the_prefactor_of_exp(−ΔH/RT)_per_s": 20.9}}}, "species": [{"species": "V(NHtBu)4", "name": "tetrakis(tert-butylamido)vanadium", "formula": "C16H40N4V", "spin": "doublet", "⟨S²⟩_in_ωB97M-V": 0.763, "starts_relaxed": {"by the learned potential": 48, "by DFT, until clearly higher": 2}, "in_PBE0-D3(BJ)": {"bonds_to_the_centre": [{"ligand": "NHtBu", "count": 4, "distances_Å": {"V–N": 1.852}, "bond_order": 0.98, "relaxed_force_constant_N_per_m": 324, "ligand's_intrinsic_charge_e": -0.33}], "angles_degrees": {"N–V–N": [107, 109, 113]}, "centre's_charge_e": {"intrinsic": 1.3, "Bader": 1.98}, "centre's_intrinsic_spin_population": 1.14, "dipole_moment_D": 0.25, "highest_filled_level_eV": -5.83, "orbital_gap_eV": 5.05, "zero_point_energy_kJ_per_mol": 1448.8, "entropy_at_298_K_J_per_mol_K": 773, "strongest_harmonic_infrared_bands_[cm⁻¹,km/mol]": [[1244, 266], [1254, 348], [3037, 225], [3113, 190], [3129, 274]], "atoms_Å": "V 0.000 0.000 0.000; C -0.806 3.952 -1.048; C -1.177 2.498 -1.330; C -0.463 2.028 -2.592; C -2.690 2.389 -1.529; N -0.777 1.669 -0.199; H -1.309 4.310 -0.146; H -1.101 4.601 -1.875; H 0.271 4.050 -0.901; H -0.684 0.979 -2.795; H -0.780 2.621 -3.452; H 0.618 2.130 -2.479; H -3.029 3.013 -2.360; H -3.219 2.703 -0.626; H -2.970 1.355 -1.741; H -0.905 2.167 0.674; C 0.626 -3.023 -1.440; C -0.833 -2.588 -1.424; C -1.450 -2.833 -2.800; C -1.592 -3.397 -0.372; N -0.914 -1.164 -1.123; H 1.178 -2.486 -2.214; H 0.702 -4.092 -1.646; H 1.106 -2.822 -0.480; H -2.499 -2.527 -2.811; H -1.407 -3.891 -3.067; H -0.920 -2.259 -3.562; H -2.644 -3.101 -0.346; H -1.546 -4.468 -0.585; H -1.164 -3.218 0.615; H -1.855 -0.828 -1.308; C 2.882 0.999 1.475; C 2.983 0.713 -0.017; C 3.111 2.035 -0.775; C 4.211 -0.153 -0.286; N 1.796 -0.008 -0.459; H 1.988 1.582 1.704; H 3.755 1.561 1.813; H 2.837 0.068 2.044; H 2.237 2.659 -0.586; H 3.175 1.855 -1.851; H 4.006 2.583 -0.469; H 4.304 -0.368 -1.354; H 4.130 -1.103 0.245; H 5.126 0.349 0.035; H 1.935 -0.349 -1.405; C -2.580 -0.389 2.067; C -1.229 -0.446 2.770; C -1.156 -1.710 3.622; C -1.067 0.783 3.668; N -0.157 -0.465 1.783; H -2.723 -1.274 1.446; H -2.649 0.490 1.423; H -3.389 -0.343 2.799; H -1.267 -2.598 2.998; H -0.194 -1.772 4.139; H -1.943 -1.720 4.380; H -0.095 0.769 4.166; H -1.845 0.821 4.435; H -1.128 1.698 3.075; H 0.685 -0.872 2.174"}}, {"species": "V(NHtBu)3", "name": "tris(tert-butylamido)vanadium", "formula": "C12H30N3V", "spin": "triplet", "⟨S²⟩_in_ωB97M-V": 2.021, "spins_tried": ["singlet", "triplet"], "electronic_energies_of_other_low_spins_over_this_one_kJ_per_mol": {"broken-symmetry singlet (a mixture of spins, with ⟨S²⟩ = 0.98 in ωB97M-V)": {"ωB97M-V": 40.4, "PBE0-D3(BJ)": 39.7, "r²SCAN-D4": 36.0, "ωB97M(2)": 39.5}}, "starts_relaxed": {"by the learned potential": 98, "by DFT, until clearly higher": 4}, "in_PBE0-D3(BJ)": {"bonds_to_the_centre": [{"ligand": "NHtBu", "count": 3, "distances_Å": {"V–N": 1.872}, "bond_order": 0.93, "relaxed_force_constant_N_per_m": 306, "ligand's_intrinsic_charge_e": -0.39}], "angles_degrees": {"N–V–N": [113, 119, 122]}, "centre's_charge_e": {"intrinsic": 1.15, "Bader": 1.66}, "centre's_intrinsic_spin_population": 2.19, "dipole_moment_D": 0.71, "highest_filled_level_eV": -5.51, "orbital_gap_eV": 4.67, "zero_point_energy_kJ_per_mol": 1083.0, "entropy_at_298_K_J_per_mol_K": 658, "strongest_harmonic_infrared_bands_[cm⁻¹,km/mol]": [[631, 79], [1250, 433], [3037, 184], [3116, 169], [3127, 249]], "atoms_Å": "V 0.000 0.000 0.000; C 3.427 1.604 -1.497; C 2.102 1.929 -0.808; C 2.255 3.196 0.032; C 1.020 2.147 -1.860; N 1.688 0.810 0.024; H 3.755 2.427 -2.137; H 3.325 0.705 -2.107; H 4.207 1.422 -0.755; H 3.008 3.048 0.810; H 2.566 4.047 -0.579; H 1.309 3.442 0.518; H 1.273 2.971 -2.530; H 0.890 1.249 -2.473; H 0.067 2.399 -1.381; H 2.348 0.654 0.777; C -0.538 -4.036 -0.736; C -0.799 -2.990 0.346; C -2.241 -2.516 0.255; C -0.548 -3.607 1.723; N 0.095 -1.859 0.146; H 0.496 -4.389 -0.690; H -0.707 -3.608 -1.725; H -1.194 -4.901 -0.614; H -2.929 -3.348 0.414; H -2.443 -2.086 -0.729; H -2.445 -1.746 1.000; H -0.729 -2.871 2.507; H 0.488 -3.944 1.809; H -1.199 -4.467 1.895; H 1.054 -2.191 0.090; C -3.400 1.102 2.141; C -1.901 1.357 1.983; C -1.613 2.842 2.208; C -1.131 0.535 3.007; N -1.472 0.962 0.649; H -3.966 1.674 1.401; H -3.750 1.397 3.133; H -3.625 0.045 1.994; H -2.139 3.451 1.468; H -0.543 3.035 2.108; H -1.934 3.166 3.201; H -1.312 -0.532 2.862; H -0.057 0.713 2.912; H -1.431 0.801 4.022; H -1.995 1.490 -0.045"}}, {"species": "NHtBu", "name": "tert-butylaminyl radical", "formula": "C4H10N", "smiles": "CC(C)(C)[NH]", "spin": "doublet", "⟨S²⟩_in_ωB97M-V": 0.754}], "run_times": ["search over shapes, conformers and spins, with the learned potential OrbMol-v2, 3 runs (15 to 61 atoms): 44 to 877 s each on 4 vCPUs (AMD EPYC, Intel Xeon).", "PBE0-D3(BJ) relaxations and vibrations, in the DFT code (61 atoms): 2,083 s on 32 vCPUs (AMD EPYC).", "single points in four functionals, with PBE0's charges and bond orders, in the DFT code (61 atoms): 773 s on 32 vCPUs (AMD EPYC).", "PBE0-D3(BJ) relaxations and vibrations, in the DFT code (46 atoms): 6,271 s on 16 vCPUs (AMD EPYC).", "single points in four functionals, with PBE0's charges and bond orders, in the DFT code, 2 runs (46 atoms): 1,153 to 1,998 s each on 16 vCPUs (AMD EPYC).", "PBE0-D3(BJ) relaxations and vibrations, in the DFT code (15 atoms): 48 s on 4 vCPUs (AMD EPYC).", "single points in four functionals, with PBE0's charges and bond orders, in the DFT code (15 atoms): 65 s on 4 vCPUs (AMD EPYC).", "PBE0-D3(BJ) single points of the two unrelaxed fragments, in the DFT code (46 atoms): 44 s on 16 vCPUs (AMD EPYC)."]}